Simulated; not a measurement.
{"formula": "LaMgGa", "space_group": "P-62m", "property": "vacancy", "of": {"defect": "La vacancy", "ends_as": "Mg on La's site beside a vacancy of Mg", "charge": 0}, "method": {"name": "r²SCAN supercell, relaxed in a fixed cell", "program": "dft", "known_error": "In 25 pure metals the vacancy's energy was 0.3 eV from the measured one on average and up to 1.1 eV off; no alloy or metallic compound was checked, and of magnetic compounds only two oxides, whose O vacancies were 0.3 and 0.9 eV too high."}, "notes": ["It is in a supercell of 54 atoms that repeats every 9.3 Å.", "Its cell was run without spin, so no moment was looked for.", "In the compound the chemical potential of La is at most its element's, and wherever it is lower, the vacancy costs less by as much."], "structure": {"cell": {"a": 7.582, "c": 4.63}, "sites": [["La", "3f", 0.4234, 0, 0], ["Mg", "3g", 0.7589, 0, 0.5], ["Ga", "1a", 0, 0, 0], ["Ga", "2d", "1/3", "2/3", 0.5]], "relaxed_in": "r²SCAN", "starting_structure": "a measured one from the Crystallography Open Database"}, "values": {"formation_energy_with_its_atom_put_in_its_element_eV": 2.79, "the_same_with_no_atom_moved_eV": 3.33, "element_as": "double hcp La (space group P6_3/mmc)", "change_of_net_moment_muB": null}, "ground_state": {"method": "r²SCAN", "program": "dft", "energy_above_hull_meV_per_atom": 0, "magnetic_order": "none"}, "notes_on_the_results": {"notes": ["Relaxing moves the nearest atoms: 5 Ga by 0.03 Å inwards on average; 6 Mg by up to 3.51 Å inwards. One Mg atom moves into the empty site and leaves its own, so the defect is an antisite beside a vacancy of Mg. The distances that shorten by 0.4 Å or more, to under 3.6 Å, are 1 Mg–Mg from 6.88 to 3.35 Å, 1 Ga–Mg from 6.63 to 3.15 Å, 1 Ga–Mg from 5.48 to 3.18 Å, 1 Mg–Mg from 5.09 to 3.47 Å, 1 Ga–Mg from 4.74 to 3.23 Å, 1 Mg–Mg from 4.63 to 3.51 Å and 1 more, which may include new bonds.", "A learned potential (PET-OMat) gave DFT its first guess, and found no other low minimum by pushing the atoms around this vacancy. The potential also relaxed nearby atoms of other elements into the empty site. Only its lowest result was a further starting structure for DFT, with one Mg moved in from 3.6 Å away. That led to the lowest form. A form with the site still empty could persist behind a barrier, which wasn't calculated. Such a search can miss a still lower form. Also relaxed: the same site from its first guess, 0.37 eV higher (its largest move is Mg's 0.21 Å)."]}, "run_times": {"this_property": ["The learned potential PET-OMat, relaxations of a supercell with a vacancy (53 atoms, 1 defect position): 38 s on 16 vCPUs (Intel Xeon).", "r²SCAN relaxation in a fixed cell (53 atoms, 12 k-points, 4 steps): 37 s on 16 vCPUs (AMD EPYC).", "r²SCAN single point, 2 runs (9 atoms): 9 s (72 k-points) and 32 s (1,050 k-points) on 4 vCPUs (AMD EPYC).", "r²SCAN single point, 2 runs (53 atoms): 27 s (12 k-points) and 2.3 min (175 k-points) on 16 vCPUs (AMD EPYC).", "r²SCAN relaxation in a fixed cell, 2 runs (12 k-points, 4 steps): 81 s (54 atoms) and 2.5 min (53 atoms) on 16 vCPUs (Intel Xeon).", "r²SCAN single point (53 atoms, 175 k-points): 18 min on 16 vCPUs (Intel Xeon).", "Together these used 7.0 vCPU-hours.", "Its runs, timed or not, include those on the perfect crystal, but not any shared ones behind its element's energy.", "Besides those, the learned potential PET-OMat, relaxations with an atom of another element moved into the empty site: 8 min on 16 vCPUs (AMD EPYC), for 64 vacancies at once."]}}